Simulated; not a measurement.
{"step": "Mo(OH)Cl2* → MoCl2* + OH*", "face": "β-Mo₂N(001)", "about": "Part of a network of reactions for the thermal atomic layer deposition of Mo2N on itself. The slab was cut from the crystal at rev-vdW-DF2's lattice (a = 4.244, c = 7.987 Å), and is 10.3 Å thick, with its lowest 67% of atoms held and Mo and N outermost. In rev-vdW-DF2 it had the lowest surface energy of 12 endings with the film's own formula, of 8 low-index faces that aren't polar, each in its smallest cell. In rev-vdW-DF2's tests of this slab with Cl, CO and an adatom, a finer k-mesh than the energies' moved an energy of adsorption by up to 0.03 eV (1.3%), a wider cell (where the site was the same) by 0.01 eV (0.4%), and more held layers by 0.01 eV (0.6%), where the percentages are of those energies' mean size. In rev-vdW-DF2 3.5% of the bulk crystal's phonon modes are imaginary, down to 125i cm⁻¹, so it may distort, though this slab didn't. By that functional's static energies this ending would take up more N wherever the film is stable, so a lone fragment here binds to a face that would probably be partly covered. Vibrations are taken on a rigid slab, so by the reduced mass the stretch of a bond to one of its N, other than H's, can be a quarter or more too low. The film is taken to be this form of the crystal, though it may grow in another, or be amorphous.", "method": "Plane-wave PAW DFT in our DFT code. rev-vdW-DF2 made the structures and vibrations, from starts that learned potentials proposed, and r²SCAN+rVV10, optB88-vdW and RPBE are single points on those structures. optB88-vdW is close kin to rev-vdW-DF2, so their agreement shows little, and RPBE has no dispersion, so it binds large fragments too weakly. A star marks what is adsorbed. Each fragment is alone in its cell on a clean face, where a film that grows is crowded and rough. Energies are electronic, with no zero-point energy unless they say so. The slab is Mo72N36, with its lowest 72 atoms held, in a cell of 1.08 nm² by 25 Å, with a dipole correction. Its k-mesh is 2×2 shifted for structures and 3×3 shifted for energies, which are extrapolated from a Gaussian smearing of 0.2 eV. Each energy had a search for lower electronic states. rev-vdW-DF2's also tested for a magnet, and the other methods have spin only where it found one. Wavenumbers are with the slab held still, so by the reduced mass the stretch of a bond to one of its atoms is too low, by up to about half where that atom is much the lighter. Reactants and products are each at their lowest found, and apart, from runs that aren't among those timed here. Atoms count as bonded within 1.22 times the sum of their covalent radii plus 0.1 Å, and hollows of different stacking aren't told apart.", "search": "The learned potential PET-MAD began 18 scans and 40 guesses with the bonds half made, and refined the lowest, which it also tried at 24 other places. Another learned potential climbed from 32 copies of the lowest tops. DFT tried 3 of the lowest paths, and a lower one may exist. Moves between sites and conformers are taken to be faster than the step. One calculator jumped between all these structures, which is the likely cause of any warning on its trajectory's energy.", "known_errors": ["Against 15 barriers of small molecules on Ru, Rh, Ir and NiAl, derived from measurements (three are those of functionals that match molecular beams, one of them RPBE), the mean absolute error was 0.41 eV (46% of the mean size) in rev-vdW-DF2, 0.50 (55%) in r²SCAN+rVV10, 0.35 (39%) in optB88-vdW and 0.16 (18%) in RPBE. On average rev-vdW-DF2 put the 7 from the gas 0.56 eV (77%) too low, the 5 splittings on the surface 0.29 eV (31%) too low and the 3 recombinations 0.28 eV (22%) too high. In rev-vdW-DF2, 29 differences between them of over 0.2 eV (0.87 on average) were 58% off, and 86% had the right sign. So rev-vdW-DF2 missed our pass mark (0.2 eV and 25%, with differences under 50% off and 85% right in sign). RPBE met it. Trends between faces are barely tested. No measured case had a halogen, a precursor or a large ligand, or was on Mo or a silicide.", "In all 26 whole reactions that were checked against tabulated enthalpies (of metal halides, carbonyls and RuO₄), all four methods put the way from the gaseous precursor to the film too far uphill, by a mean 1.6 to 1.9 eV a molecule (47% to 57% of the mean size). Their spread doesn't show this error, and how it's shared among the steps is unknown.", "A random 162 steps were searched again on PET-MAD alone, about three times as hard and from another seed. In rev-vdW-DF2 its top was over 0.1 eV lower (about 14% of a typical barrier) in 24, and that much higher in 11. Only 10 of the lower ones were converged saddles that lead to the products, and those were at most 0.5 eV lower.", "As a test of the program alone, VASP made r²SCAN+rVV10 single points on the same structures for 1099 steps of smaller fragments without spin. Its barriers differed from our DFT code's by a mean 0.004 eV (0.6% of their mean size), and by at most 0.03."], "outcome": "The top is a saddle that was converged on DFT's forces, with a negative curvature along its mode. DFT relaxations from its two sides gave the structures before and after it. Those could stop at 0.05 eV/Å, so either may be a shelf and no true minimum.", "top_above_the_reactants_eV": {"rev-vdW-DF2": 0.61, "r²SCAN+rVV10": 0.64, "optB88-vdW": 0.6, "RPBE": 0.55, "range": "0.09 eV, 15% of their mean size (0.04 eV without RPBE)"}, "reaction_energy_eV": {"rev-vdW-DF2": 0.22, "r²SCAN+rVV10": 0.29, "optB88-vdW": 0.22, "RPBE": 0.22, "range": "0.07 eV, 29% of their mean size (0.07 eV without RPBE)", "signs": "agree"}, "rates": {"about": "By transition-state theory, at kT/h over the highest in free energy of the top and the two sides, with no tunnelling, diffusion or count of equivalent paths. Where two fragments meet, a constant is per site, and is to be multiplied by both coverages. The adsorbate's atoms vibrate harmonically on a rigid slab, with imaginary modes and those under 50 cm⁻¹ raised to that, which understates the entropy of what is loosely bound.", "°C": [200, 300, 400], "forward": {"rev-vdW-DF2_zero_point_change_to_the_top_eV": -0.04, "rev-vdW-DF2_prefactor_over_the_top_at_300_°C_per_s": "7.6e+12", "log10_rate_constant_per_s": {"rev-vdW-DF2": [6.7, 7.8, 8.6], "r²SCAN+rVV10": [6.4, 7.6, 8.4], "optB88-vdW": [6.8, 7.9, 8.7], "RPBE": [7.4, 8.4, 9.1], "range": [1.0, 0.8, 0.7], "range_without_RPBE": [0.4, 0.3, 0.3]}}, "backward": {"rev-vdW-DF2_zero_point_change_to_the_top_eV": -0.02, "rev-vdW-DF2_prefactor_over_the_top_at_300_°C_per_s": "6.8e+12", "log10_rate_constant_per_s": {"rev-vdW-DF2": [8.9, 9.6, 10.1], "r²SCAN+rVV10": [9.3, 10.0, 10.4], "optB88-vdW": [9.0, 9.7, 10.2], "RPBE": [9.6, 10.2, 10.6], "range": [0.7, 0.6, 0.5], "range_without_RPBE": [0.4, 0.4, 0.3]}}}, "in_rev-vdW-DF2": {"apart": {"Mo(OH)Cl2*": "Mo to 4 Mo; Cl to 1 Mo (×2); O to 1 Mo", "MoCl2*": "Mo to 4 Mo; Cl to 1 Mo (×2)", "OH*": "O to 2 Mo"}, "along_the_path": {"before": {"eV_against_the_top_on_the_structures_mesh": -0.29, "parting_Mo1–O4_Å": 2.28, "bonded": "Mo to 4 Mo; Cl to 1 Mo (×2); O to 1 Mo"}, "top": {"eV_against_the_top_on_the_structures_mesh": 0.0, "parting_Mo1–O4_Å": 3.42, "bonded": "Mo to 4 Mo; Cl to 1 Mo (×2); O to 1 Mo"}, "after": {"eV_against_the_top_on_the_structures_mesh": -0.28, "parting_Mo1–O4_Å": 4.0, "bonded": "Mo to 4 Mo; Cl to 1 Mo (×2); O to 2 Mo"}}, "at_the_top": {"bonds_to_the_slab_Å": {"Mo1–Mo(s)": [2.28, 2.79, 2.86, 3.11], "Cl2–Mo(s)": [2.51], "Cl3–Mo(s)": [2.5], "O4–Mo(s)": [2.02]}, "own_bonds_Å": {"Mo1–Cl2": 2.39, "Mo1–Cl3": 2.39, "O4–H5": 0.98}, "bader_charge_e": -1.16, "bader_charges_e": {"Mo1": 0.59, "Cl2": -0.6, "Cl3": -0.58, "O4": -1.1, "H5": 0.53}, "work_function_eV": {"clean": 4.15, "with_it": 4.31}, "d_band_centre_of_the_bonded_atoms_when_clean_eV": -0.3, "largest_move_of_a_slab_atom_Å": 0.31, "wavenumbers_cm-1": "106i 76 90 114 138 165 183 199 203 279 333 431 465 715 3604", "structure_Å": "Mo1 0.00 0.00 1.59; Cl2 1.36 -1.85 2.26; Cl3 -1.77 1.46 2.25; O4 -2.19 -2.63 1.62; H5 -1.41 -2.84 2.16; Mo(s) 1.11 1.07 -0.08; Mo(s) -1.76 -1.85 -0.19; Mo(s) -1.83 1.06 -0.22; Mo(s) 1.21 -1.82 -0.25"}}, "run_times": ["a search for a fragment's poses with the learned potential PET-MAD (113 atoms): 1,116 s on 16 vCPUs (AMD EPYC).", "a search for a step's saddles with the learned potential PET-MAD (113 atoms): 1,881 s on 16 vCPUs (Intel Xeon).", "rev-vdW-DF2 search for a saddle and its ends in our DFT code, with the learned potential PET-MAD choosing the steps (113 atoms): 2,740 s on 16 vCPUs (AMD EPYC).", "rev-vdW-DF2 relaxation of a slab in our DFT code (108 atoms): 56 s on 16 vCPUs (AMD EPYC).", "rev-vdW-DF2 single point on a slab in our DFT code, with a search for lower electronic states, 3 runs (108 to 113 atoms): 35 to 722 s each on 16 vCPUs (AMD EPYC, Intel Xeon).", "r²SCAN+rVV10 single point on a slab in our DFT code, with a search for lower electronic states, 2 runs (108 to 113 atoms): 332 to 423 s each on 16 vCPUs (AMD EPYC, Intel Xeon).", "optB88-vdW single point on a slab in our DFT code, with a search for lower electronic states, 2 runs (108 to 113 atoms): 111 to 247 s each on 16 vCPUs (AMD EPYC, Intel Xeon).", "RPBE single point on a slab in our DFT code, with a search for lower electronic states, 2 runs (108 to 113 atoms): 57 to 180 s each on 16 vCPUs (AMD EPYC, Intel Xeon).", "searches for saddles and their ends with a learned potential, and not DFT (113 atoms): 27 s on one shared H100.", "rev-vdW-DF2 force constants of an adsorbate by finite differences in our DFT code (113 atoms): 1,194 s on 16 vCPUs (Intel Xeon)."]}